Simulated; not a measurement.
{"formula": "Ag2Ti4O9", "space_group": "C2/m", "property": "electric field gradients and quadrupole couplings", "method": {"name": "r²SCAN", "program": "dft", "known_error": "In our tests on 74 crystals, 83 quadrupole couplings of various elements lay typically 10% from the measured ones, and within 25% four times in five, though small ones can be far off."}, "notes": ["The gradients are for atoms at rest. Vzz is the tensor's principal value of largest size. A coupling is the size of eQVzz/h, for the isotope's tabulated quadrupole moment Q (Stone, IAEA, INDC(NDS)-0833, 2021). A site's number counts its element's sites in the structure's order.", "The remaining notes are on the crystal's structure and ground state.", "r²SCAN puts Cu's and Ag's filled d levels too high, so such a compound's gap is typically 0.8 to 1.5 eV too narrow, and can close."], "caution": "Some of these results are doubtful; see the notes after them.", "structure": {"cell": {"a": 17.558, "b": 3.721, "c": 12.132, "beta": 110.05}, "sites": [["Ag", "4i", 0.0187, 0, 0.38], ["Ag", "4i", 0.0599, 0, 0.1582], ["Ti", "4i", 0.2564, 0, 0.8363], ["Ti", "4i", 0.3017, 0, 0.6085], ["Ti", "4i", 0.3454, 0, 0.3818], ["Ti", "4i", 0.3854, 0, 0.1441], ["O", "4i", 0.144, 0, 0.8439], ["O", "4i", 0.1873, 0, 0.6333], ["O", "4i", 0.229, 0, 0.421], ["O", "4i", 0.2708, 0, 0.2058], ["O", "4i", 0.3189, 0, 0.9815], ["O", "4i", 0.3437, 0, 0.7662], ["O", "4i", 0.3881, 0, 0.5505], ["O", "4i", 0.4306, 0, 0.3348], ["O", "4i", 0.4813, 0, 0.136]], "relaxed_in": "r²SCAN", "starting_structure": "a calculated one from the Materials Cloud three-dimensional crystals database, as copied in the data set Massive Atomic Diversity"}, "values": {"sites": {"Ag1": {"Vzz_1e21_V_per_m2": 15.9, "asymmetry": 0.26}, "Ag2": {"Vzz_1e21_V_per_m2": 17.8, "asymmetry": 0.33}, "Ti1": {"Vzz_1e21_V_per_m2": 1.98, "asymmetry": 0.66, "Vzz_axis": "at 67° to its shortest bond (to O)", "isotope": "49Ti", "quadrupole_coupling_size_MHz": 11.8, "highest_NQR_line_MHz": 2.42}, "Ti2": {"Vzz_1e21_V_per_m2": 3.86, "asymmetry": 0.81, "Vzz_axis": "at 60° to its shortest bond (to O)", "isotope": "49Ti", "quadrupole_coupling_size_MHz": 23.1, "highest_NQR_line_MHz": 4.6}, "Ti3": {"Vzz_1e21_V_per_m2": 3.43, "asymmetry": 0.56, "Vzz_axis": "at 62° to its shortest bond (to O)", "isotope": "49Ti", "quadrupole_coupling_size_MHz": 20.5, "highest_NQR_line_MHz": 4.24}, "Ti4": {"Vzz_1e21_V_per_m2": 3.6, "asymmetry": 0.19, "Vzz_axis": "at 76° to its shortest bond (to O)", "isotope": "49Ti", "quadrupole_coupling_size_MHz": 21.5, "highest_NQR_line_MHz": 4.59}, "O1": {"Vzz_1e21_V_per_m2": -2.63, "asymmetry": 0.5, "isotope": "17O", "quadrupole_coupling_size_MHz": 1.63, "highest_NQR_line_MHz": 0.467}, "O2": {"Vzz_1e21_V_per_m2": 1.85, "asymmetry": 0.31, "isotope": "17O", "quadrupole_coupling_size_MHz": 1.14, "highest_NQR_line_MHz": 0.337}, "O3": {"Vzz_1e21_V_per_m2": 2.0, "asymmetry": 0.15, "isotope": "17O", "quadrupole_coupling_size_MHz": 1.24, "highest_NQR_line_MHz": 0.37}, "O4": {"Vzz_1e21_V_per_m2": -1.63, "asymmetry": 0.86, "isotope": "17O", "quadrupole_coupling_size_MHz": 1.01, "highest_NQR_line_MHz": 0.273}, "O5": {"Vzz_1e21_V_per_m2": 1.22, "asymmetry": 0.5, "isotope": "17O", "quadrupole_coupling_size_MHz": 0.754, "highest_NQR_line_MHz": 0.216}, "O6": {"Vzz_1e21_V_per_m2": -2.21, "asymmetry": 0.52, "isotope": "17O", "quadrupole_coupling_size_MHz": 1.37, "highest_NQR_line_MHz": 0.391}, "O7": {"Vzz_1e21_V_per_m2": 1.68, "asymmetry": 0.87, "isotope": "17O", "quadrupole_coupling_size_MHz": 1.04, "highest_NQR_line_MHz": 0.281}, "O8": {"Vzz_1e21_V_per_m2": -2.34, "asymmetry": 0.43, "isotope": "17O", "quadrupole_coupling_size_MHz": 1.45, "highest_NQR_line_MHz": 0.421}, "O9": {"Vzz_1e21_V_per_m2": 3.34, "asymmetry": 0.03, "isotope": "17O", "quadrupole_coupling_size_MHz": 2.07, "highest_NQR_line_MHz": 0.619}}}, "ground_state": {"method": "r²SCAN", "program": "dft", "energy_above_hull_meV_per_atom": 20, "magnetic_order": "none"}, "notes_on_the_results": {"notes": ["Where the asymmetry is near 1, Vzz's sign and axis say little."]}, "run_times": {"this_property": ["r²SCAN single point with electric field gradients (30 atoms, 120 k-points): 15 s on 16 vCPUs (AMD EPYC)."]}}